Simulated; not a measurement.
{"material": "amorphous Mg₀.₆Al₀.₄O₁.₀₃N₀.₁₁ on GaN", "family": "amorphous insulators on GaN and silicon carbide", "design": {"channel": "GaN", "host": "Mg", "guest": "Al", "share": 0.4, "nitrogen": 0.1}, "what": "one periodic stack of amorphous Mg₀.₆Al₀.₄O₁.₀₃N₀.₁₁ and GaN(0001), with two interfaces", "formula": "Al26Ga120Mg39H18N128O75", "method": "Quenched from the melt with the learned potential PET-MAD, and partly relaxed in r²SCAN with the channel's inner planes held. The barriers use this stack's line-up, HSE06 edges for the channel, and dielectric-dependent PBE0 edges for the vibrating glass. The channel is two mirrored halves, whose backs are capped with hydrogen and face each other across a gap.", "check_against_measurements": {"summary": "Barriers for holes were compared with 18 photoemission values from three groups, mostly of simple oxides on GaN. A change of insulator within one group's values was 0.63 eV off, against 1.03 eV for predicting no change, but among the metal oxides alone it was hardly better than predicting no change. Barriers for electrons failed the same check (1.6 eV off, no better than no change), and oxynitrides, the interface's own dipole and the other properties are unchecked.", "properties": {"barrier for holes": {"bar": "missed, with an error in a change of 0.63 eV, where 0.5 was allowed and predicting no change gives 1.03", "least_change_taken_as_resolved": "0.65 eV"}}, "failed": {"barrier for electrons": "an error in a change of 1.63 eV, against a bar of 0.50 and 1.60 for predicting no change"}}, "known_limit": "Against 12 measured cases on GaN and SiC, ten of this method's conduction edges were within about 0.8 eV, as often high as low. MgO's was about 3 eV too low, and that of an oxide of Al and Ti 1.5 eV too high. So a change in the barrier for electrons between insulators was no better than predicting none.", "caveats": ["By our own rule, a cell is partly crystallised if its cations' strongest Bragg peak is over half a perfect crystal's. Glassy ones have 0.15 to 0.4 of it, and some lie between.", "The hybrid's gaps of these glasses can miss those of real films by about 2 eV either way. Silica's is 9.9 eV against a measured 8.9 (Afanas'ev and Stesmans, 2000), and MgO's barriers on GaN are 2.3 eV for holes and 0.1 for electrons, against a measured 1.2 and 2.8 (Supardan and colleagues, 2019)."], "why_null": "On GaN, this method put the conduction edge about 3 eV too low for MgO, and 1.5 eV too high for an oxide of Al and Ti, so it gives no barrier for electrons for insulators like those.", "against_photoemission": "This very pair wasn't compared. In the check's MgO on GaN, the insulator's conduction edge over the channel's valence edge is 2.91 eV below one group's measured value, and the barrier for holes is 1.12 eV above one group's measured value. Nitrogen moves the valence edge, and this design may miss by another amount.", "quench_ps": 14.1, "partly_crystallised": false, "strongest_bragg_peak_of_the_cations": 0.434, "barriers_ev": {"electrons": null, "holes": 0.404}, "r2scan_gap_at_one_k_point_ev": 1.264, "largest_force_left_ev_angstrom": 0.224, "structure_from_learned_potential": {"lattice_angstrom": [[9.567, 5.524, 0.0], [-9.567, 5.524, 0.0], [0.0, 0.0, 46.192]], "sites_fractional": [["Ga", 0.0061, 0.5062, 0.6115], ["Ga", 0.1713, 0.8369, 0.6085], ["Ga", 0.9986, 0.0058, 0.6067], ["Ga", 0.1714, 0.3391, 0.6042], ["Ga", 0.3354, 0.6734, 0.6052], ["Ga", 0.3328, 0.1693, 0.6103], ["Ga", 0.5034, 0.5031, 0.6066], ["Ga", 0.6658, 0.835, 0.605], ["Ga", 0.5033, 0.0067, 0.6048], ["Ga", 0.6712, 0.339, 0.6096], ["Ga", 0.8339, 0.6695, 0.6063], ["Ga", 0.838, 0.1735, 0.6047], ["N", 0.1668, 0.6702, 0.5938], ["N", 0.3331, 0.005, 0.5937], ["N", 0.1679, 0.1693, 0.5939], ["N", 0.3382, 0.5059, 0.5926], ["N", 0.5013, 0.8379, 0.592], ["N", 0.5008, 0.3339, 0.595], ["N", 0.6676, 0.6688, 0.5927], ["N", 0.8334, 0.0031, 0.5924], ["N", 0.6714, 0.1745, 0.593], ["N", 0.8384, 0.5036, 0.5944], ["N", 0.0035, 0.8394, 0.5946], ["N", 0.0049, 0.3412, 0.593], ["Ga", 0.1655, 0.6666, 0.5515], ["Ga", 0.3324, 0.0006, 0.5514], ["Ga", 0.1675, 0.1666, 0.5511], ["Ga", 0.3345, 0.5011, 0.5505], ["Ga", 0.5, 0.8338, 0.5502], ["Ga", 0.5002, 0.3326, 0.552], ["Ga", 0.6668, 0.6665, 0.5506], ["Ga", 0.8335, 0.0004, 0.5504], ["Ga", 0.6673, 0.1684, 0.5508], ["Ga", 0.8343, 0.4996, 0.552], ["Ga", 0.0009, 0.834, 0.5516], ["Ga", 0.0007, 0.3355, 0.5509], ["N", 0.0, 0.5, 0.5373], ["N", 0.1667, 0.8333, 0.5373], ["N", 0.0, 0.0, 0.5373], ["N", 0.1667, 0.3333, 0.5373], ["N", 0.3333, 0.6667, 0.5373], ["N", 0.3333, 0.1667, 0.5373], ["N", 0.5, 0.5, 0.5373], ["N", 0.6667, 0.8333, 0.5373], ["N", 0.5, 0.0, 0.5373], ["N", 0.6667, 0.3333, 0.5373], ["N", 0.8333, 0.6667, 0.5373], ["N", 0.8333, 0.1667, 0.5373], ["Ga", 0.0, 0.5, 0.495], ["Ga", 0.1667, 0.8333, 0.495], ["Ga", 0.0, 0.0, 0.495], ["Ga", 0.1667, 0.3333, 0.495], ["Ga", 0.3333, 0.6667, 0.495], ["Ga", 0.3333, 0.1667, 0.495], ["Ga", 0.5, 0.5, 0.495], ["Ga", 0.6667, 0.8333, 0.495], ["Ga", 0.5, 0.0, 0.495], ["Ga", 0.6667, 0.3333, 0.495], ["Ga", 0.8333, 0.6667, 0.495], ["Ga", 0.8333, 0.1667, 0.495], ["N", 0.1667, 0.6667, 0.4811], ["N", 0.3333, 1.0, 0.4811], ["N", 0.1667, 0.1667, 0.4811], ["N", 0.3333, 0.5, 0.4811], ["N", 0.5, 0.8333, 0.4811], ["N", 0.5, 0.3333, 0.4811], ["N", 0.6667, 0.6667, 0.4811], ["N", 0.8333, 1.0, 0.4811], ["N", 0.6667, 0.1667, 0.4811], ["N", 0.8333, 0.5, 0.4811], ["N", 0.0, 0.8333, 0.4811], ["N", 1.0, 0.3333, 0.4811], ["Ga", 0.1667, 0.6667, 0.4387], ["Ga", 0.3333, 1.0, 0.4387], ["Ga", 0.1667, 0.1667, 0.4387], ["Ga", 0.3333, 0.5, 0.4387], ["Ga", 0.5, 0.8333, 0.4387], ["Ga", 0.5, 0.3333, 0.4387], ["Ga", 0.6667, 0.6667, 0.4387], ["Ga", 0.8333, 1.0, 0.4387], ["Ga", 0.6667, 0.1667, 0.4387], ["Ga", 0.8333, 0.5, 0.4387], ["Ga", 0.0, 0.8333, 0.4387], ["Ga", 1.0, 0.3333, 0.4387], ["N", 0.0, 0.5, 0.4249], ["N", 0.1667, 0.8333, 0.4249], ["N", 0.0, 0.0, 0.4249], ["N", 0.1667, 0.3333, 0.4249], ["N", 0.3333, 0.6667, 0.4249], ["N", 0.3333, 0.1667, 0.4249], ["N", 0.5, 0.5, 0.4249], ["N", 0.6667, 0.8333, 0.4249], ["N", 0.5, 0.0, 0.4249], ["N", 0.6667, 0.3333, 0.4249], ["N", 0.8333, 0.6667, 0.4249], ["N", 0.8333, 0.1667, 0.4249], ["Ga", 0.0, 0.5, 0.3825], ["Ga", 0.1667, 0.8333, 0.3825], ["Ga", 0.0, 0.0, 0.3825], ["Ga", 0.1667, 0.3333, 0.3825], ["Ga", 0.3333, 0.6667, 0.3825], ["Ga", 0.3333, 0.1667, 0.3825], ["Ga", 0.5, 0.5, 0.3825], ["Ga", 0.6667, 0.8333, 0.3825], ["Ga", 0.5, 0.0, 0.3825], ["Ga", 0.6667, 0.3333, 0.3825], ["Ga", 0.8333, 0.6667, 0.3825], ["Ga", 0.8333, 0.1667, 0.3825], ["N", 0.1667, 0.6667, 0.3687], ["N", 0.3333, 1.0, 0.3687], ["N", 0.1667, 0.1667, 0.3687], ["N", 0.3333, 0.5, 0.3687], ["N", 0.5, 0.8333, 0.3687], ["N", 0.5, 0.3333, 0.3687], ["N", 0.6667, 0.6667, 0.3687], ["N", 0.8333, 1.0, 0.3687], ["N", 0.6667, 0.1667, 0.3687], ["N", 0.8333, 0.5, 0.3687], ["N", 0.0, 0.8333, 0.3687], ["N", 1.0, 0.3333, 0.3687], ["H", 0.3333, 1.0, 0.3466], ["H", 0.1667, 0.1667, 0.3466], ["H", 0.3333, 0.5, 0.3466], ["H", 0.5, 0.8333, 0.3466], ["H", 0.6667, 0.6667, 0.3466], ["H", 0.6667, 0.1667, 0.3466], ["H", 0.8333, 0.5, 0.3466], ["H", 0.0, 0.8333, 0.3466], ["H", 1.0, 0.3333, 0.3466], ["Ga", 0.0011, 0.5015, 0.9964], ["Ga", 0.1666, 0.8357, 0.0021], ["Ga", 0.9976, 0.0034, 0.9976], ["Ga", 0.1628, 0.3311, 0.9992], ["Ga", 0.3346, 0.6638, 1.0], ["Ga", 0.3308, 0.1622, 0.9989], ["Ga", 0.4976, 0.494, 0.0004], ["Ga", 0.6667, 0.8301, 0.002], ["Ga", 0.4982, 0.9976, 0.0013], ["Ga", 0.6665, 0.3309, 0.0031], ["Ga", 0.8296, 0.6649, 0.0031], ["Ga", 0.8315, 0.1681, 0.0], ["N", 0.1677, 0.6663, 0.0127], ["N", 0.3314, 0.0005, 0.0153], ["N", 0.165, 0.1653, 0.0125], ["N", 0.3304, 0.4965, 0.0137], ["N", 0.4989, 0.8285, 0.0145], ["N", 0.4962, 0.3276, 0.0143], ["N", 0.6631, 0.6621, 0.0154], ["N", 0.8329, 0.0008, 0.0134], ["N", 0.6664, 0.1647, 0.0153], ["N", 0.8361, 0.5007, 0.0143], ["N", 0.9969, 0.8356, 0.0132], ["N", 0.9994, 0.3356, 0.013], ["Ga", 0.1665, 0.6657, 0.0557], ["Ga", 0.3336, 0.001, 0.0568], ["Ga", 0.1667, 0.1665, 0.0555], ["Ga", 0.3329, 0.4995, 0.0561], ["Ga", 0.4995, 0.8325, 0.0566], ["Ga", 0.4989, 0.3323, 0.0565], ["Ga", 0.6657, 0.6657, 0.0571], ["Ga", 0.834, 0.0007, 0.056], ["Ga", 0.667, 0.1661, 0.0569], ["Ga", 0.8348, 0.5, 0.0565], ["Ga", 0.9998, 0.8347, 0.0562], ["Ga", 0.0001, 0.3342, 0.0556], ["N", 0.0, 0.5, 0.0701], ["N", 0.1667, 0.8333, 0.0701], ["N", 0.0, 0.0, 0.0701], ["N", 0.1667, 0.3333, 0.0701], ["N", 0.3333, 0.6667, 0.0701], ["N", 0.3333, 0.1667, 0.0701], ["N", 0.5, 0.5, 0.0701], ["N", 0.6667, 0.8333, 0.0701], ["N", 0.5, 0.0, 0.0701], ["N", 0.6667, 0.3333, 0.0701], ["N", 0.8333, 0.6667, 0.0701], ["N", 0.8333, 0.1667, 0.0701], ["Ga", 0.0, 0.5, 0.1125], ["Ga", 0.1667, 0.8333, 0.1125], ["Ga", 0.0, 0.0, 0.1125], ["Ga", 0.1667, 0.3333, 0.1125], ["Ga", 0.3333, 0.6667, 0.1125], ["Ga", 0.3333, 0.1667, 0.1125], ["Ga", 0.5, 0.5, 0.1125], ["Ga", 0.6667, 0.8333, 0.1125], ["Ga", 0.5, 0.0, 0.1125], ["Ga", 0.6667, 0.3333, 0.1125], ["Ga", 0.8333, 0.6667, 0.1125], ["Ga", 0.8333, 0.1667, 0.1125], ["N", 0.1667, 0.6667, 0.1263], ["N", 0.3333, 1.0, 0.1263], ["N", 0.1667, 0.1667, 0.1263], ["N", 0.3333, 0.5, 0.1263], ["N", 0.5, 0.8333, 0.1263], ["N", 0.5, 0.3333, 0.1263], ["N", 0.6667, 0.6667, 0.1263], ["N", 0.8333, 1.0, 0.1263], ["N", 0.6667, 0.1667, 0.1263], ["N", 0.8333, 0.5, 0.1263], ["N", 0.0, 0.8333, 0.1263], ["N", 1.0, 0.3333, 0.1263], ["Ga", 0.1667, 0.6667, 0.1687], ["Ga", 0.3333, 1.0, 0.1687], ["Ga", 0.1667, 0.1667, 0.1687], ["Ga", 0.3333, 0.5, 0.1687], ["Ga", 0.5, 0.8333, 0.1687], ["Ga", 0.5, 0.3333, 0.1687], ["Ga", 0.6667, 0.6667, 0.1687], ["Ga", 0.8333, 1.0, 0.1687], ["Ga", 0.6667, 0.1667, 0.1687], ["Ga", 0.8333, 0.5, 0.1687], ["Ga", 0.0, 0.8333, 0.1687], ["Ga", 1.0, 0.3333, 0.1687], ["N", 0.0, 0.5, 0.1825], ["N", 0.1667, 0.8333, 0.1825], ["N", 0.0, 0.0, 0.1825], ["N", 0.1667, 0.3333, 0.1825], ["N", 0.3333, 0.6667, 0.1825], ["N", 0.3333, 0.1667, 0.1825], ["N", 0.5, 0.5, 0.1825], ["N", 0.6667, 0.8333, 0.1825], ["N", 0.5, 0.0, 0.1825], ["N", 0.6667, 0.3333, 0.1825], ["N", 0.8333, 0.6667, 0.1825], ["N", 0.8333, 0.1667, 0.1825], ["Ga", 0.0, 0.5, 0.2249], ["Ga", 0.1667, 0.8333, 0.2249], ["Ga", 0.0, 0.0, 0.2249], ["Ga", 0.1667, 0.3333, 0.2249], ["Ga", 0.3333, 0.6667, 0.2249], ["Ga", 0.3333, 0.1667, 0.2249], ["Ga", 0.5, 0.5, 0.2249], ["Ga", 0.6667, 0.8333, 0.2249], ["Ga", 0.5, 0.0, 0.2249], ["Ga", 0.6667, 0.3333, 0.2249], ["Ga", 0.8333, 0.6667, 0.2249], ["Ga", 0.8333, 0.1667, 0.2249], ["N", 0.1667, 0.6667, 0.2388], ["N", 0.3333, 1.0, 0.2388], ["N", 0.1667, 0.1667, 0.2388], ["N", 0.3333, 0.5, 0.2388], ["N", 0.5, 0.8333, 0.2388], ["N", 0.5, 0.3333, 0.2388], ["N", 0.6667, 0.6667, 0.2388], ["N", 0.8333, 1.0, 0.2388], ["N", 0.6667, 0.1667, 0.2388], ["N", 0.8333, 0.5, 0.2388], ["N", 0.0, 0.8333, 0.2388], ["N", 1.0, 0.3333, 0.2388], ["H", 0.3333, 1.0, 0.2608], ["H", 0.1667, 0.1667, 0.2608], ["H", 0.3333, 0.5, 0.2608], ["H", 0.5, 0.8333, 0.2608], ["H", 0.6667, 0.6667, 0.2608], ["H", 0.6667, 0.1667, 0.2608], ["H", 0.8333, 0.5, 0.2608], ["H", 0.0, 0.8333, 0.2608], ["H", 1.0, 0.3333, 0.2608], ["O", 0.1621, 0.0466, 0.8975], ["Mg", 0.3465, 0.6937, 0.7257], ["Al", 0.1366, 0.584, 0.8367], ["Mg", 0.0034, 0.843, 0.6613], ["Al", 0.7083, 0.8999, 0.7179], ["O", 0.8128, 0.9378, 0.7946], ["O", 0.7464, 0.8166, 0.8581], ["Al", 0.8663, 0.1803, 0.7119], ["O", 0.612, 0.2225, 0.8576], ["Al", 0.6822, 0.1425, 0.8335], ["O", 0.3264, 0.429, 0.9103], ["O", 0.8599, 0.787, 0.7491], ["Mg", 0.1799, 0.6887, 0.6767], ["Mg", 0.9714, 0.7203, 0.8343], ["O", 0.041, 0.4148, 0.8603], ["N", 0.9958, 0.5174, 0.9549], ["Mg", 0.5355, 0.8739, 0.7786], ["O", 0.5507, 0.9793, 0.8205], ["Al", 0.3409, 0.9917, 0.9455], ["O", 0.5826, 0.5351, 0.7633], ["Al", 0.3325, 0.4819, 0.9461], ["O", 0.3326, 0.148, 0.9574], ["Al", 0.791, 0.6472, 0.8947], ["O", 0.5837, 0.4108, 0.8199], ["Al", 0.8248, 0.5008, 0.9478], ["O", 0.8457, 0.0475, 0.7377], ["O", 0.5, 0.816, 0.872], ["N", 0.0152, 0.4979, 0.653], ["O", 0.8284, 0.173, 0.9599], ["O", 0.3433, 0.0189, 0.8012], ["Mg", 0.1654, 0.3062, 0.7761], ["Mg", 0.931, 0.5026, 0.8733], ["Mg", 0.4661, 0.97, 0.889], ["O", 0.0954, 0.684, 0.8631], ["O", 0.3182, 0.2168, 0.8443], ["O", 0.3118, 0.1584, 0.6505], ["N", 0.5668, 0.7697, 0.7385], ["O", 0.3757, 0.8442, 0.6936], ["Al", 0.4784, 0.5063, 0.8893], ["O", 0.3471, 0.6727, 0.6457], ["Al", 0.8128, 0.9948, 0.6618], ["O", 0.9622, 0.2302, 0.7804], ["O", 0.4978, 0.1512, 0.6928], ["O", 0.666, 0.8091, 0.9618], ["Al", 0.9037, 0.6926, 0.7733], ["O", 0.8288, 0.3052, 0.7268], ["O", 0.3393, 0.5329, 0.6951], ["Al", 0.6502, 0.8267, 0.8874], ["Mg", 0.7787, 0.4577, 0.8052], ["O", 0.9718, 0.5357, 0.819], ["Mg", 0.3483, 0.0033, 0.6668], ["O", 0.6642, 0.952, 0.914], ["O", 0.5066, 0.0107, 0.644], ["Mg", 0.205, 0.7938, 0.7538], ["Mg", 0.686, 0.74, 0.7758], ["Al", 0.3713, 0.9206, 0.8283], ["O", 0.7582, 0.2683, 0.8056], ["O", 0.8129, 0.6565, 0.961], ["O", 0.446, 0.553, 0.8542], ["O", 0.1084, 0.0975, 0.7677], ["O", 0.1696, 0.8532, 0.9618], ["Mg", 0.2628, 0.3674, 0.8364], ["O", 0.8028, 0.5839, 0.8608], ["O", 0.8309, 0.6732, 0.6463], ["Mg", 0.8769, 0.9808, 0.8354], ["O", 0.9035, 0.6416, 0.7001], ["O", 0.4917, 0.513, 0.6471], ["Al", 0.3412, 0.5184, 0.6575], ["N", 0.6357, 0.6667, 0.9068], ["O", 0.5919, 0.4873, 0.7022], ["Al", 0.6589, 0.3147, 0.8936], ["O", 0.9838, 0.1922, 0.9098], ["Mg", 0.3335, 0.5827, 0.7851], ["Mg", 0.8461, 0.5179, 0.6648], ["Mg", 0.9662, 0.345, 0.8145], ["O", 0.8393, 0.5187, 0.7607], ["Al", 0.9298, 0.0589, 0.7707], ["Al", 0.1622, 0.0886, 0.8607], ["Mg", 0.4645, 0.3038, 0.6818], ["Mg", 0.968, 0.3326, 0.9348], ["O", 0.1697, 0.3401, 0.9584], ["O", 0.1711, 0.8375, 0.6494], ["Al", 0.4951, 0.2875, 0.8484], ["O", 0.3396, 0.7481, 0.7672], ["O", 0.8292, 0.3313, 0.9002], ["Mg", 0.4835, 0.0081, 0.7191], ["Mg", 0.6681, 0.6256, 0.8359], ["Al", 0.4915, 0.3942, 0.7868], ["Mg", 0.1838, 0.6937, 0.9424], ["Mg", 0.9982, 0.84, 0.9441], ["Mg", 0.5043, 0.3162, 0.9413], ["O", 0.5347, 0.1729, 0.9153], ["Al", 0.9684, 0.2387, 0.8732], ["O", 0.5302, 0.3782, 0.8822], ["O", 0.2647, 0.4529, 0.7468], ["N", 0.7145, 0.0337, 0.6906], ["O", 0.8212, 0.133, 0.8499], ["O", 0.178, 0.4694, 0.8132], ["Mg", 0.9519, 0.5152, 0.727], ["O", 0.0771, 0.7959, 0.7823], ["Mg", 0.6506, 0.167, 0.6677], ["O", 0.8648, 0.1764, 0.6451], ["O", 0.8071, 0.6687, 0.805], ["O", 0.337, 0.6481, 0.9565], ["N", 0.0396, 0.2677, 0.6952], ["Mg", 0.7728, 0.2133, 0.7659], ["Mg", 0.668, 0.6423, 0.6708], ["O", 0.3107, 0.7321, 0.8291], ["Al", 0.9106, 0.796, 0.7135], ["O", 0.7886, 0.8284, 0.6932], ["Mg", 0.1506, 0.9854, 0.7979], ["Mg", 0.8406, 0.03, 0.9365], ["N", 0.4955, 0.4907, 0.9595], ["Mg", 0.4981, 0.5624, 0.7282], ["O", 0.334, 0.9686, 0.8611], ["N", 0.4894, 0.9893, 0.9619], ["Mg", 0.1443, 0.1715, 0.9266], ["O", 0.6804, 0.3415, 0.9628], ["O", 0.3164, 0.9985, 0.7426], ["Mg", 0.5064, 0.8548, 0.6637], ["O", 0.1853, 0.3599, 0.6454], ["Mg", 0.6562, 0.4348, 0.7386], ["O", 0.077, 0.1883, 0.8531], ["Mg", 0.2004, 0.0768, 0.7304], ["Al", 0.214, 0.371, 0.7127], ["O", 0.2783, 0.2521, 0.706], ["O", 0.5768, 0.0568, 0.7589], ["Al", 0.4431, 0.0931, 0.7699], ["O", 0.5296, 0.7081, 0.8054], ["O", 0.6681, 0.8459, 0.6451], ["O", 0.9613, 0.7525, 0.9075], ["O", 0.6819, 0.3442, 0.6496], ["Mg", 0.5155, 0.839, 0.9442], ["Al", 0.0183, 0.3366, 0.6605], ["Al", 0.4606, 0.718, 0.8397], ["O", 0.1459, 0.6475, 0.7208], ["O", 0.3352, 0.3756, 0.7969], ["O", 0.9912, 0.0056, 0.9565], ["O", 0.0695, 0.9436, 0.7004], ["Al", 0.6494, 0.6512, 0.9468], ["O", 0.7308, 0.4841, 0.916], ["O", 0.0563, 0.941, 0.837], ["Mg", 0.1632, 0.8579, 0.8865], ["Mg", 0.1438, 0.1496, 0.6731], ["Mg", 0.6552, 0.1562, 0.9443], ["O", 0.5145, 0.2738, 0.7654], ["O", 0.304, 0.8651, 0.9169], ["O", 0.9768, 0.0047, 0.6481]]}, "structure_after_r2scan": {"lattice_angstrom": [[9.567, 5.524, 0.0], [-9.567, 5.524, 0.0], [0.0, 0.0, 46.192]], "sites_fractional": [["Ga", 0.0056, 0.5053, 0.6111], ["Ga", 0.1691, 0.8344, 0.6083], ["Ga", 0.997, 0.0039, 0.6063], ["Ga", 0.1701, 0.3373, 0.6039], ["Ga", 0.335, 0.6718, 0.6053], ["Ga", 0.332, 0.167, 0.6101], ["Ga", 0.5025, 0.5019, 0.6068], ["Ga", 0.6648, 0.8336, 0.6044], ["Ga", 0.5018, 0.0037, 0.605], ["Ga", 0.6695, 0.3354, 0.6097], ["Ga", 0.8318, 0.6661, 0.6069], ["Ga", 0.8366, 0.1724, 0.6041], ["N", 0.1668, 0.6692, 0.5936], ["N", 0.3319, 0.0027, 0.5937], ["N", 0.167, 0.1675, 0.5938], ["N", 0.3371, 0.504, 0.5924], ["N", 0.5, 0.836, 0.5917], ["N", 0.5002, 0.3327, 0.5951], ["N", 0.6671, 0.667, 0.5927], ["N", 0.833, 0.0024, 0.592], ["N", 0.6693, 0.1718, 0.5929], ["N", 0.8364, 0.5011, 0.5945], ["N", 0.0009, 0.8368, 0.5947], ["N", 0.0043, 0.3401, 0.5927], ["Ga", 0.1656, 0.6665, 0.5515], ["Ga", 0.3323, 0.0004, 0.5516], ["Ga", 0.1674, 0.1663, 0.5512], ["Ga", 0.3346, 0.501, 0.5506], ["Ga", 0.4997, 0.8337, 0.5502], ["Ga", 0.5001, 0.3325, 0.5522], ["Ga", 0.6668, 0.6662, 0.5508], ["Ga", 0.8336, 0.0003, 0.5503], ["Ga", 0.6668, 0.168, 0.5509], ["Ga", 0.8341, 0.4994, 0.5522], ["Ga", 0.0003, 0.8335, 0.5518], ["Ga", 0.0007, 0.3356, 0.5509], ["N", 0.0, 0.5, 0.5373], ["N", 0.1667, 0.8333, 0.5373], ["N", 0.0, 0.0, 0.5373], ["N", 0.1667, 0.3333, 0.5373], ["N", 0.3333, 0.6667, 0.5373], ["N", 0.3333, 0.1667, 0.5373], ["N", 0.5, 0.5, 0.5373], ["N", 0.6667, 0.8333, 0.5373], ["N", 0.5, 0.0, 0.5373], ["N", 0.6667, 0.3333, 0.5373], ["N", 0.8333, 0.6667, 0.5373], ["N", 0.8333, 0.1667, 0.5373], ["Ga", 0.0, 0.5, 0.495], ["Ga", 0.1667, 0.8333, 0.495], ["Ga", 0.0, 0.0, 0.495], ["Ga", 0.1667, 0.3333, 0.495], ["Ga", 0.3333, 0.6667, 0.495], ["Ga", 0.3333, 0.1667, 0.495], ["Ga", 0.5, 0.5, 0.495], ["Ga", 0.6667, 0.8333, 0.495], ["Ga", 0.5, 0.0, 0.495], ["Ga", 0.6667, 0.3333, 0.495], ["Ga", 0.8333, 0.6667, 0.495], ["Ga", 0.8333, 0.1667, 0.495], ["N", 0.1667, 0.6667, 0.4811], ["N", 0.3333, 1.0, 0.4811], ["N", 0.1667, 0.1667, 0.4811], ["N", 0.3333, 0.5, 0.4811], ["N", 0.5, 0.8333, 0.4811], ["N", 0.5, 0.3333, 0.4811], ["N", 0.6667, 0.6667, 0.4811], ["N", 0.8333, 1.0, 0.4811], ["N", 0.6667, 0.1667, 0.4811], ["N", 0.8333, 0.5, 0.4811], ["N", 0.0, 0.8333, 0.4811], ["N", 1.0, 0.3333, 0.4811], ["Ga", 0.1667, 0.6667, 0.4387], ["Ga", 0.3333, 1.0, 0.4387], ["Ga", 0.1667, 0.1667, 0.4387], ["Ga", 0.3333, 0.5, 0.4387], ["Ga", 0.5, 0.8333, 0.4387], ["Ga", 0.5, 0.3333, 0.4387], ["Ga", 0.6667, 0.6667, 0.4387], ["Ga", 0.8333, 1.0, 0.4387], ["Ga", 0.6667, 0.1667, 0.4387], ["Ga", 0.8333, 0.5, 0.4387], ["Ga", 0.0, 0.8333, 0.4387], ["Ga", 1.0, 0.3333, 0.4387], ["N", 0.0, 0.5, 0.4249], ["N", 0.1667, 0.8333, 0.4249], ["N", 0.0, 0.0, 0.4249], ["N", 0.1667, 0.3333, 0.4249], ["N", 0.3333, 0.6667, 0.4249], ["N", 0.3333, 0.1667, 0.4249], ["N", 0.5, 0.5, 0.4249], ["N", 0.6667, 0.8333, 0.4249], ["N", 0.5, 0.0, 0.4249], ["N", 0.6667, 0.3333, 0.4249], ["N", 0.8333, 0.6667, 0.4249], ["N", 0.8333, 0.1667, 0.4249], ["Ga", 0.0, 0.5, 0.3825], ["Ga", 0.1667, 0.8333, 0.3825], ["Ga", 0.0, 0.0, 0.3825], ["Ga", 0.1667, 0.3333, 0.3825], ["Ga", 0.3333, 0.6667, 0.3825], ["Ga", 0.3333, 0.1667, 0.3825], ["Ga", 0.5, 0.5, 0.3825], ["Ga", 0.6667, 0.8333, 0.3825], ["Ga", 0.5, 0.0, 0.3825], ["Ga", 0.6667, 0.3333, 0.3825], ["Ga", 0.8333, 0.6667, 0.3825], ["Ga", 0.8333, 0.1667, 0.3825], ["N", 0.1667, 0.6667, 0.3687], ["N", 0.3333, 1.0, 0.3687], ["N", 0.1667, 0.1667, 0.3687], ["N", 0.3333, 0.5, 0.3687], ["N", 0.5, 0.8333, 0.3687], ["N", 0.5, 0.3333, 0.3687], ["N", 0.6667, 0.6667, 0.3687], ["N", 0.8333, 1.0, 0.3687], ["N", 0.6667, 0.1667, 0.3687], ["N", 0.8333, 0.5, 0.3687], ["N", 0.0, 0.8333, 0.3687], ["N", 1.0, 0.3333, 0.3687], ["H", 0.3333, 1.0, 0.3466], ["H", 0.1667, 0.1667, 0.3466], ["H", 0.3333, 0.5, 0.3466], ["H", 0.5, 0.8333, 0.3466], ["H", 0.6667, 0.6667, 0.3466], ["H", 0.6667, 0.1667, 0.3466], ["H", 0.8333, 0.5, 0.3466], ["H", 0.0, 0.8333, 0.3466], ["H", 1.0, 0.3333, 0.3466], ["Ga", 0.0014, 0.5021, 0.9975], ["Ga", 0.1646, 0.8354, 0.0019], ["Ga", 0.9957, 0.9983, 0.9974], ["Ga", 0.1653, 0.3306, 0.0], ["Ga", 0.3354, 0.6639, 0.9994], ["Ga", 0.3326, 0.1612, 0.999], ["Ga", 0.4991, 0.4932, 0.0], ["Ga", 0.6661, 0.8274, 0.0024], ["Ga", 0.4985, 0.9945, 0.0015], ["Ga", 0.6672, 0.3303, 0.0028], ["Ga", 0.8301, 0.6639, 0.002], ["Ga", 0.8314, 0.1652, 0.0014], ["N", 0.1693, 0.6672, 0.0127], ["N", 0.332, 0.9986, 0.0152], ["N", 0.1655, 0.163, 0.0124], ["N", 0.3326, 0.4974, 0.0137], ["N", 0.4986, 0.8263, 0.0148], ["N", 0.4974, 0.3271, 0.0142], ["N", 0.6639, 0.66, 0.0155], ["N", 0.8325, 0.9982, 0.014], ["N", 0.6658, 0.1637, 0.0154], ["N", 0.8358, 0.4996, 0.0145], ["N", 0.9959, 0.8331, 0.0137], ["N", 0.0006, 0.3346, 0.0134], ["Ga", 0.1671, 0.6663, 0.0556], ["Ga", 0.3336, 0.0007, 0.0566], ["Ga", 0.1666, 0.166, 0.0554], ["Ga", 0.3334, 0.5, 0.056], ["Ga", 0.4993, 0.8321, 0.0566], ["Ga", 0.499, 0.3323, 0.0563], ["Ga", 0.666, 0.6654, 0.0569], ["Ga", 0.8339, 0.0, 0.0561], ["Ga", 0.6666, 0.1661, 0.0569], ["Ga", 0.8345, 0.5002, 0.0564], ["Ga", 0.9992, 0.834, 0.0561], ["Ga", 0.0004, 0.3343, 0.0558], ["N", 0.0, 0.5, 0.0701], ["N", 0.1667, 0.8333, 0.0701], ["N", 0.0, 0.0, 0.0701], ["N", 0.1667, 0.3333, 0.0701], ["N", 0.3333, 0.6667, 0.0701], ["N", 0.3333, 0.1667, 0.0701], ["N", 0.5, 0.5, 0.0701], ["N", 0.6667, 0.8333, 0.0701], ["N", 0.5, 0.0, 0.0701], ["N", 0.6667, 0.3333, 0.0701], ["N", 0.8333, 0.6667, 0.0701], ["N", 0.8333, 0.1667, 0.0701], ["Ga", 0.0, 0.5, 0.1125], ["Ga", 0.1667, 0.8333, 0.1125], ["Ga", 0.0, 0.0, 0.1125], ["Ga", 0.1667, 0.3333, 0.1125], ["Ga", 0.3333, 0.6667, 0.1125], ["Ga", 0.3333, 0.1667, 0.1125], ["Ga", 0.5, 0.5, 0.1125], ["Ga", 0.6667, 0.8333, 0.1125], ["Ga", 0.5, 0.0, 0.1125], ["Ga", 0.6667, 0.3333, 0.1125], ["Ga", 0.8333, 0.6667, 0.1125], ["Ga", 0.8333, 0.1667, 0.1125], ["N", 0.1667, 0.6667, 0.1263], ["N", 0.3333, 1.0, 0.1263], ["N", 0.1667, 0.1667, 0.1263], ["N", 0.3333, 0.5, 0.1263], ["N", 0.5, 0.8333, 0.1263], ["N", 0.5, 0.3333, 0.1263], ["N", 0.6667, 0.6667, 0.1263], ["N", 0.8333, 1.0, 0.1263], ["N", 0.6667, 0.1667, 0.1263], ["N", 0.8333, 0.5, 0.1263], ["N", 0.0, 0.8333, 0.1263], ["N", 1.0, 0.3333, 0.1263], ["Ga", 0.1667, 0.6667, 0.1687], ["Ga", 0.3333, 1.0, 0.1687], ["Ga", 0.1667, 0.1667, 0.1687], ["Ga", 0.3333, 0.5, 0.1687], ["Ga", 0.5, 0.8333, 0.1687], ["Ga", 0.5, 0.3333, 0.1687], ["Ga", 0.6667, 0.6667, 0.1687], ["Ga", 0.8333, 1.0, 0.1687], ["Ga", 0.6667, 0.1667, 0.1687], ["Ga", 0.8333, 0.5, 0.1687], ["Ga", 0.0, 0.8333, 0.1687], ["Ga", 1.0, 0.3333, 0.1687], ["N", 0.0, 0.5, 0.1825], ["N", 0.1667, 0.8333, 0.1825], ["N", 0.0, 0.0, 0.1825], ["N", 0.1667, 0.3333, 0.1825], ["N", 0.3333, 0.6667, 0.1825], ["N", 0.3333, 0.1667, 0.1825], ["N", 0.5, 0.5, 0.1825], ["N", 0.6667, 0.8333, 0.1825], ["N", 0.5, 0.0, 0.1825], ["N", 0.6667, 0.3333, 0.1825], ["N", 0.8333, 0.6667, 0.1825], ["N", 0.8333, 0.1667, 0.1825], ["Ga", 0.0, 0.5, 0.2249], ["Ga", 0.1667, 0.8333, 0.2249], ["Ga", 0.0, 0.0, 0.2249], ["Ga", 0.1667, 0.3333, 0.2249], ["Ga", 0.3333, 0.6667, 0.2249], ["Ga", 0.3333, 0.1667, 0.2249], ["Ga", 0.5, 0.5, 0.2249], ["Ga", 0.6667, 0.8333, 0.2249], ["Ga", 0.5, 0.0, 0.2249], ["Ga", 0.6667, 0.3333, 0.2249], ["Ga", 0.8333, 0.6667, 0.2249], ["Ga", 0.8333, 0.1667, 0.2249], ["N", 0.1667, 0.6667, 0.2388], ["N", 0.3333, 1.0, 0.2388], ["N", 0.1667, 0.1667, 0.2388], ["N", 0.3333, 0.5, 0.2388], ["N", 0.5, 0.8333, 0.2388], ["N", 0.5, 0.3333, 0.2388], ["N", 0.6667, 0.6667, 0.2388], ["N", 0.8333, 1.0, 0.2388], ["N", 0.6667, 0.1667, 0.2388], ["N", 0.8333, 0.5, 0.2388], ["N", 0.0, 0.8333, 0.2388], ["N", 1.0, 0.3333, 0.2388], ["H", 0.3333, 1.0, 0.2608], ["H", 0.1667, 0.1667, 0.2608], ["H", 0.3333, 0.5, 0.2608], ["H", 0.5, 0.8333, 0.2608], ["H", 0.6667, 0.6667, 0.2608], ["H", 0.6667, 0.1667, 0.2608], ["H", 0.8333, 0.5, 0.2608], ["H", 0.0, 0.8333, 0.2608], ["H", 1.0, 0.3333, 0.2608], ["O", 0.1479, 0.0438, 0.8975], ["Mg", 0.3327, 0.6776, 0.7262], ["Al", 0.1369, 0.5791, 0.8368], ["Mg", 0.9974, 0.8423, 0.661], ["Al", 0.7036, 0.8856, 0.7163], ["O", 0.7996, 0.933, 0.7918], ["O", 0.6959, 0.8156, 0.8531], ["Al", 0.8603, 0.1681, 0.7111], ["O", 0.5958, 0.2051, 0.8557], ["Al", 0.6787, 0.1349, 0.8331], ["O", 0.3298, 0.4247, 0.9102], ["O", 0.8577, 0.7732, 0.7496], ["Mg", 0.1769, 0.6838, 0.6767], ["Mg", 0.9619, 0.7269, 0.8321], ["O", 0.079, 0.4515, 0.8662], ["N", 0.9961, 0.5161, 0.956], ["Mg", 0.5302, 0.8582, 0.7752], ["O", 0.5489, 0.9572, 0.8258], ["Al", 0.3447, 0.9864, 0.9473], ["O", 0.5795, 0.5267, 0.7633], ["Al", 0.3356, 0.4835, 0.9463], ["O", 0.3468, 0.1447, 0.9584], ["Al", 0.7993, 0.643, 0.8964], ["O", 0.5752, 0.4, 0.8199], ["Al", 0.8259, 0.498, 0.9481], ["O", 0.8458, 0.0334, 0.7353], ["O", 0.4832, 0.8077, 0.8778], ["N", 0.0168, 0.4978, 0.6525], ["O", 0.8316, 0.174, 0.9616], ["O", 0.3408, 0.0064, 0.8016], ["Mg", 0.1612, 0.3077, 0.7772], ["Mg", 0.93, 0.5111, 0.8679], ["Mg", 0.4589, 0.9747, 0.8892], ["O", 0.0924, 0.6988, 0.8566], ["O", 0.3072, 0.208, 0.8433], ["O", 0.3072, 0.1527, 0.6501], ["N", 0.5585, 0.7605, 0.7371], ["O", 0.3661, 0.8338, 0.6929], ["Al", 0.4846, 0.5037, 0.8887], ["O", 0.347, 0.6697, 0.6454], ["Al", 0.81, 0.9988, 0.6598], ["O", 0.9538, 0.2228, 0.7776], ["O", 0.4863, 0.1371, 0.6934], ["O", 0.6565, 0.797, 0.963], ["Al", 0.8966, 0.6793, 0.7743], ["O", 0.8176, 0.2897, 0.7256], ["O", 0.3255, 0.5212, 0.6947], ["Al", 0.6411, 0.8197, 0.8891], ["Mg", 0.7649, 0.44, 0.8054], ["O", 0.948, 0.5026, 0.823], ["Mg", 0.341, 0.9931, 0.6666], ["O", 0.683, 0.9515, 0.915], ["O", 0.5014, 0.005, 0.6441], ["Mg", 0.1932, 0.7819, 0.7556], ["Mg", 0.682, 0.7309, 0.7754], ["Al", 0.3642, 0.9065, 0.829], ["O", 0.737, 0.2478, 0.8032], ["O", 0.7984, 0.6366, 0.9615], ["O", 0.4545, 0.5535, 0.8544], ["O", 0.1031, 0.0898, 0.768], ["O", 0.1715, 0.8577, 0.962], ["Mg", 0.2643, 0.3786, 0.8384], ["O", 0.8012, 0.6015, 0.8604], ["O", 0.8293, 0.6647, 0.6469], ["Mg", 0.8511, 0.9717, 0.8324], ["O", 0.8648, 0.5992, 0.7032], ["O", 0.4893, 0.5113, 0.6469], ["Al", 0.3383, 0.515, 0.6575], ["N", 0.6424, 0.6627, 0.9068], ["O", 0.5686, 0.4674, 0.703], ["Al", 0.6617, 0.3069, 0.8905], ["O", 0.979, 0.2154, 0.9117], ["Mg", 0.331, 0.5847, 0.7899], ["Mg", 0.8444, 0.5073, 0.6649], ["Mg", 0.9491, 0.3268, 0.8124], ["O", 0.8353, 0.5051, 0.7626], ["Al", 0.9254, 0.0526, 0.769], ["Al", 0.1491, 0.0905, 0.8601], ["Mg", 0.4472, 0.2856, 0.6842], ["Mg", 0.9965, 0.3382, 0.9438], ["O", 0.1723, 0.3512, 0.9596], ["O", 0.1644, 0.8328, 0.6489], ["Al", 0.4831, 0.2745, 0.8479], ["O", 0.3297, 0.7364, 0.7673], ["O", 0.8284, 0.3229, 0.8866], ["Mg", 0.4657, 0.9917, 0.7195], ["Mg", 0.6507, 0.6137, 0.835], ["Al", 0.4834, 0.3866, 0.7868], ["Mg", 0.175, 0.6948, 0.9418], ["Mg", 0.0585, 0.9133, 0.9334], ["Mg", 0.5073, 0.3103, 0.9405], ["O", 0.5482, 0.1697, 0.9143], ["Al", 0.9611, 0.2702, 0.8754], ["O", 0.5283, 0.3682, 0.882], ["O", 0.2611, 0.4434, 0.7462], ["N", 0.7101, 0.0234, 0.6896], ["O", 0.8446, 0.1553, 0.8446], ["O", 0.1588, 0.4539, 0.8124], ["Mg", 0.9425, 0.4978, 0.7279], ["O", 0.0674, 0.7831, 0.7864], ["Mg", 0.6423, 0.1597, 0.669], ["O", 0.8649, 0.1769, 0.6441], ["O", 0.7956, 0.6608, 0.8047], ["O", 0.3374, 0.6483, 0.9559], ["N", 0.0328, 0.2618, 0.6943], ["Mg", 0.7583, 0.1995, 0.7642], ["Mg", 0.6606, 0.6179, 0.6726], ["O", 0.3162, 0.7222, 0.8293], ["Al", 0.8952, 0.768, 0.7136], ["O", 0.7768, 0.8031, 0.6934], ["Mg", 0.1484, 0.9836, 0.7983], ["Mg", 0.8575, 0.0446, 0.9364], ["N", 0.4943, 0.4848, 0.959], ["Mg", 0.4838, 0.5496, 0.7297], ["O", 0.3279, 0.9661, 0.8603], ["N", 0.4932, 0.9816, 0.9619], ["Mg", 0.1618, 0.2305, 0.9078], ["O", 0.6811, 0.3366, 0.9625], ["O", 0.3018, 0.9857, 0.7435], ["Mg", 0.5058, 0.8504, 0.6643], ["O", 0.1825, 0.3553, 0.645], ["Mg", 0.6551, 0.4331, 0.738], ["O", 0.0996, 0.2213, 0.8636], ["Mg", 0.1814, 0.0573, 0.7297], ["Al", 0.205, 0.3594, 0.7126], ["O", 0.261, 0.234, 0.7054], ["O", 0.5635, 0.0426, 0.7585], ["Al", 0.4334, 0.0833, 0.7697], ["O", 0.5301, 0.707, 0.8044], ["O", 0.6682, 0.8504, 0.6437], ["O", 0.9716, 0.7529, 0.9082], ["O", 0.6813, 0.3366, 0.6496], ["Mg", 0.5219, 0.836, 0.9435], ["Al", 0.0152, 0.3352, 0.6602], ["Al", 0.4977, 0.7561, 0.8403], ["O", 0.1334, 0.6405, 0.7212], ["O", 0.3331, 0.3803, 0.798], ["O", 0.9807, 0.997, 0.9577], ["O", 0.056, 0.9109, 0.7012], ["Al", 0.6507, 0.6483, 0.9474], ["O", 0.7482, 0.4748, 0.9137], ["O", 0.0351, 0.9532, 0.8358], ["Mg", 0.1623, 0.8501, 0.8841], ["Mg", 0.143, 0.1576, 0.6699], ["Mg", 0.658, 0.1518, 0.9453], ["O", 0.5023, 0.2632, 0.7654], ["O", 0.2954, 0.8713, 0.9166], ["O", 0.9743, 0.0041, 0.6479]]}, "definitions": "The barrier for holes is the channel's valence edge less the insulator's, and that for electrons is the insulator's conduction edge less the channel's. By our own rule, the glass's valence edge passes over one filled level for every 20 anions, which in oxides usually puts it 0.2 to 0.7 eV under the highest, and with nitrogen can put it further. Its conduction edge passes over up to as many empty levels that are spread over fewer than ten atoms.", "run_times": ["r²SCAN and HSE06 on the channel's crystal (4 atoms): 11 s on 16 vCPUs (Intel Xeon).", "melt, quench and vibrations of the glass with PET-MAD, 6 runs (129 atoms): 2,549 to 3,671 s each on 4 vCPUs (AMD EPYC).", "r²SCAN relaxation of the glass in the DFT code, 6 runs (129 atoms): 149 to 691 s each on 16 vCPUs (Intel Xeon).", "levels of the glass in the DFT code, once with HSE06 and twice with dielectric-dependent PBE0, 6 runs (129 atoms): 318 to 436 s each on 16 vCPUs (Intel Xeon).", "melt and quench of the insulator on the channel with PET-MAD, 10 runs (316 atoms): 1,097 to 2,435 s each on 16 vCPUs (AMD EPYC, Intel Xeon).", "r²SCAN relaxation of the stack in the DFT code, 10 runs (406 atoms): 398 to 680 s each on 16 vCPUs (Intel Xeon)."]}